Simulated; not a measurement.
{"subject": "InSb with Se on 6.25% of the Sb sites (9.0×10²⁰ cm⁻³)", "series": ["Dopants on 6.25% of the Sb sites of InSb (9.0×10²⁰ cm⁻³)", "Se on Sb in InSb"], "host": {"name": "InSb", "space_group": "F-43m", "conventional_vectors_ang": {"a": [6.521, 0.0, 0.0], "b": [0.0, 6.521, 0.0], "c": [0.0, 0.0, 6.521]}, "about": "Its lattice was relaxed beforehand in our DFT code, with r²SCAN+rVV10.", "conduction_edge_at": "Γ", "valence_edge_at": "Γ"}, "cell": {"about": "One neutral dopant in a periodic cell with the undoped lattice, so the dopants form an ordered array, all of them substitutional, with no pairs, clusters or compensating defects. It doesn't show whether so much can be dissolved, or how much of it would be active in a real sample. In particular, one neutral dopant can't form a negative DX centre by taking another's electron.", "formula": "In16Sb15Se", "nearest_dopants_apart_ang": 11.3, "vectors_ang": [[-6.521, 6.521, 6.521], [6.521, -6.521, 6.521], [6.521, 6.521, -6.521]]}, "structure": {"method": "r²SCAN in VASP 6.6.1 (our patched build), on a k-mesh of 3×3×3, through Γ, with our own optimiser. PBEsol first relaxed 6 starts with no symmetry in a cell of 64 atoms: the dopant on its site, with its neighbours moved out or in, with a bond broken in either of two ways, and shaken. r²SCAN then relaxed the lowest few there, each with the symmetry that it nearly had, and the best once more with no symmetry and a bond stretched. The lowest, and up to three others that might be lower at this concentration, were then relaxed in this cell. A form with less symmetry is taken only if it's lower by about 0.03 eV. In r²SCAN, a dopant whose valence differs from the replaced atom's began with a moment, and unless one is given lost it, or was lower without it. A hybrid's own relaxation, which wasn't run, might trap a carrier that this leaves free.", "site": "Sb site, beside 4 In", "point_group": "-43m", "keeps_the_site's_symmetry": true, "dopant's_move_ang": 0.0, "bonds_ang": ["In 2.786", "In 2.786", "In 2.786", "In 2.786"], "the_replaced_atom's_bonds_ang": ["In 2.824", "In 2.824", "In 2.824", "In 2.824"], "atoms_near_the_dopant_ang": ["Se 0.000 0.000 0.000", "In -1.608 -1.608 -1.608", "In 1.608 1.608 -1.608", "In 1.608 -1.608 1.608", "In -1.608 1.608 1.608"]}, "lattice_strain": {"method": "r²SCAN in VASP 6.6.1 (our patched build): the doped cell's stress, less the undoped cell's and corrected for the plane waves' cutoff and the forces left on its atoms, over the host's stiffness. This is the strain that would free the cell, to first order, averaged over the dopant's orientations. It includes the free carriers' own effect. The bands below are at the undoped lattice, and the gap's further change is the undoped host's under this strain, in r²SCAN.", "known_error": "Against measured lattices, for 17 dopants in Si, Ge, diamond, GaAs, GaSb and two oxides, the median error in the strain over the dopants' density was 0.25 Å³, or 9%, with every sign right, which passed our check. In those oxides, Nb's in SrTiO₃ was 1% too large, and Sn's in In₂O₃ 37% too small. It has no layered host. ", "mean_linear_strain_percent": -0.008, "linear_strain_over_the_dopants'_density_ang3": -0.09, "gap's_further_change_eV": 0.001}, "bands": {"method": "Each method is a self-consistent run in VASP 6.6.1 (our patched build) on the structure above, with a Gaussian smearing of 0.08 eV and no spin–orbit coupling. Our own script unfolds its orbitals by projecting them on the host's Bloch states. A doped cell's band edge is where most of the weight of the host's edge state has gone, so the dopant's own states may lie in the gap beyond it. Where the dopant splits degenerate states, an edge or valley is the mean of those that fold onto one k-point of the cell. Changes are from the same cell with no dopant, and an edge's own shift is against the mean potential at the cores of the host's atoms beyond the dopant's neighbours. A share on an atom is that of the weight within all the atoms' spheres. Carriers count as free where over half of their orbital (or 35%, if that gives a whole number of them) lies on the host's few states nearest the edge, or nearly all on its nearest dozen, and the edge itself holds some. Two filled orbitals that share one such state evenly count as one. The plane waves reach 330 eV, with the PAW files In_d_GW, Sb_GW and Se_GW. The undoped host's Fermi surface for that many carriers comes from fine k-meshes of its primitive cell, in the same method, at 0 K, and gives the rigid bands' values. The unfolded band's shift and slope at 2 pairs of k-points then give the values with the dopant, and those with the same carriers in a uniform background in its place. Those points lie away from the array's Bragg planes, on HSE06's surface for the nearest of 0.5, 1, 2 or 3 carriers in the cell. An ordered array also slows an orbital just by mixing in the host's states that it folds nearby, as a random alloy wouldn't. So the slope is divided by that which the same mixture of up to 14 of the nearest would have in the rigid bands. The Fermi level and the edges keep the array's repulsion between those states, except among nearly level ones, whose mean is taken. The optical mass is ne²/ε₀ωp², with ωp unscreened, so a measured plasma edge lies lower by about √ε∞. It has no enhancement by phonons. None of these functionals has the carriers' dynamical screening, which narrows a real doped crystal's gap, and only the hybrid has part of their exchange. The absorption edge is the lowest vertical transition that the carriers don't block, whether or not it's allowed, with no excitons or band tails. The band that holds no carriers is taken to shift as its edge does. The array folds host states near the conduction edge onto each other, and the dopant's self-consistent potential mixes them. The scattering potential is the root-mean-square matrix element between those that first become nearly level, about 0.72 eV from the edge and 0.96 Å⁻¹ apart, times the cell's volume. Where a second band is nearly level at the same wavevector, the mean includes the element with it too, which may be zero by symmetry. In the Born approximation the rate of scattering between them goes as its square. It isn't a mobility, and says nothing of scattering between other states. It's left out where the dopant mixes them strongly with further levels.", "known_error": "The masses missed our check against measured plasma energies: for 10 pairs of host and dopant, HSE06's median error was 32%, and the meta-GGAs' 19 to 34%. In HSE06, Mo in In₂O₃ got no mass, and counts as a miss. P in Ge was within 1%, Sn in In₂O₃ about 10% too light, C in GaAs 45% too heavy, and Nb in SrTiO₃ 65% too light. Two labs' masses for Al in ZnO themselves differ by a factor of 1.8. The rise of the absorption edge, or of the Fermi level over the valence edge, missed our check: for 10 donors in oxides and GaN, HSE06's was always above the measured one, by a median of 0.24 eV, or 82%, and the meta-GGAs' by 0.23 to 0.29 eV. It had the right order in 39 of the 41 pairs of one lab's samples that differ by over 0.05 eV. The gap's narrowing by carriers missed our check: for Si in β-Ga₂O₃ and Zn in GaAs, HSE06 gave only about 12% of that inferred from measurements, and the meta-GGAs about 5%. In our tests on F in ZnO and Al in Si, a cutoff of 620 eV with finer grids moved the meta-GGAs' change of gap, Fermi level and mass by at most 1%. For Al in 54 atoms of Si, a finer k-mesh moved HSE06's by 3%, 1% and under 1%. The array's shape matters. For 147 dopants in two shapes of cell, scaled to one concentration, r²SCAN's change of gap differed by a median of 0.012 eV (28% of it), and for one in ten by over 0.04 eV, or more than its own size. Between two shapes of cell, for 120 donors and acceptors in r²SCAN, the dopant's effect on the Fermi level differed by a median of 0.006 eV (2% of its depth), and for one in ten by over 0.04 eV (9%). Its effect on the mass differed by under 4% of the mass for nine in ten. ", "HSE06, a screened hybrid": {"k_mesh": "2×2×2, shifted off Γ", "spin": "It was run without spin.", "outcome": "Each dopant gives 1 free electron to the host's conduction band, or 9.0×10²⁰ cm⁻³.", "undoped_gap_eV": 0.315, "gap_change_eV": -0.199, "conduction_edge": {"shift_eV": -0.329, "weight_kept_percent": 92, "on_the_dopant_percent": 2.8}, "valence_edge": {"shift_eV": -0.131, "weight_kept_percent": 94, "on_the_dopant_percent": 1.9}, "free_electrons": {"with_the_dopant": {"fermi_level_above_the_conduction_edge_eV": 1.198, "fermi_level_above_the_valence_edge_eV": 1.314, "absorption_edge's_rise_eV": 1.072, "optical_mass_in_electron_masses": 0.212, "unscreened_plasma_energy_eV": 2.42}, "undoped_in_a_uniform_background": {"gap_change_eV": -0.036, "fermi_level_above_the_conduction_edge_eV": 1.131, "absorption_edge's_rise_eV": 1.167, "optical_mass_in_electron_masses": 0.197, "unscreened_plasma_energy_eV": 2.51}, "undoped_with_rigid_bands": {"fermi_level_above_the_conduction_edge_eV": 1.124, "absorption_edge's_rise_eV": 1.197, "optical_mass_in_electron_masses": 0.2, "unscreened_plasma_energy_eV": 2.49, "states_at_the_fermi_level_per_eV_cm3": 3.9e+21}}, "band_at_the_fermi_surface": {"slope_over_the_undoped_band's": 0.94, "at_each_pair_of_k_points": [0.94, 0.94], "with_only_the_seven_nearest_put_down_to_the_array": 0.91, "with_the_array's_own_slowing": 0.78, "weight_kept_percent": 73, "on_the_dopant_percent": 5.0, "mostly_in_its_shell": "s", "on_the_replaced_atom_when_undoped_percent": 3.0}, "scattering_potential_for_electrons_eV_ang3": 100.0, "notes": ["The dopant's effect on the Fermi level's depth is uncertain, as another method's note shows."]}, "r²SCAN, a meta-GGA": {"k_mesh": "6×6×6, shifted off Γ", "spin": "It was run without spin.", "outcome": "Each dopant gives 1 free electron to the host's conduction band, or 9.0×10²⁰ cm⁻³.", "gap_change_eV": -0.157, "conduction_edge": {"shift_eV": -0.285, "weight_kept_percent": 92, "on_the_dopant_percent": 2.5}, "valence_edge": {"shift_eV": -0.129, "weight_kept_percent": 94, "on_the_dopant_percent": 2.1}, "free_electrons": {"with_the_dopant": {"fermi_level_above_the_conduction_edge_eV": 1.143, "fermi_level_above_the_valence_edge_eV": 1.092, "absorption_edge's_rise_eV": 1.052, "optical_mass_in_electron_masses": 0.217, "unscreened_plasma_energy_eV": 2.39}, "undoped_in_a_uniform_background": {"gap_change_eV": -0.004, "fermi_level_above_the_conduction_edge_eV": 1.076, "absorption_edge's_rise_eV": 1.136, "optical_mass_in_electron_masses": 0.203, "unscreened_plasma_energy_eV": 2.48}, "undoped_with_rigid_bands": {"fermi_level_above_the_conduction_edge_eV": 1.082, "absorption_edge's_rise_eV": 1.148, "optical_mass_in_electron_masses": 0.204, "unscreened_plasma_energy_eV": 2.47, "states_at_the_fermi_level_per_eV_cm3": 4.1e+21}, "rigid_bands'_change_with_spin_orbit_coupling": {"fermi_level's_depth_eV": -0.127, "optical_mass_percent": 1}}, "band_at_the_fermi_surface": {"slope_over_the_undoped_band's": 0.94, "at_each_pair_of_k_points": [0.94, 0.94], "with_only_the_seven_nearest_put_down_to_the_array": 0.91, "with_the_array's_own_slowing": 0.79, "weight_kept_percent": 75, "on_the_dopant_percent": 4.6, "mostly_in_its_shell": "s", "on_the_replaced_atom_when_undoped_percent": 2.9}, "scattering_potential_for_electrons_eV_ang3": 95.0, "notes": ["The dopant's effect on the Fermi level's depth is uncertain. Against the uniform background it's +0.07 eV by the sampled k-points, but +0.02 eV by the two cells' own k-meshes, of a depth of 1.14 eV.", "The conduction edge has fallen below the valence edge, so the gap is inverted."]}, "TASK, a meta-GGA made for band gaps": {"k_mesh": "6×6×6, shifted off Γ", "spin": "It was run without spin.", "outcome": "Each dopant gives 1 free electron to the host's conduction band, or 9.0×10²⁰ cm⁻³.", "gap_change_eV": -0.153, "conduction_edge": {"shift_eV": -0.294, "weight_kept_percent": 93, "on_the_dopant_percent": 2.8}, "valence_edge": {"shift_eV": -0.141, "weight_kept_percent": 94, "on_the_dopant_percent": 2.0}, "free_electrons": {"with_the_dopant": {"fermi_level_above_the_conduction_edge_eV": 1.175, "fermi_level_above_the_valence_edge_eV": 1.425, "absorption_edge's_rise_eV": 1.111, "optical_mass_in_electron_masses": 0.227, "unscreened_plasma_energy_eV": 2.34}, "undoped_in_a_uniform_background": {"gap_change_eV": -0.018, "fermi_level_above_the_conduction_edge_eV": 1.116, "absorption_edge's_rise_eV": 1.187, "optical_mass_in_electron_masses": 0.212, "unscreened_plasma_energy_eV": 2.42}, "undoped_with_rigid_bands": {"fermi_level_above_the_conduction_edge_eV": 1.122, "absorption_edge's_rise_eV": 1.212, "optical_mass_in_electron_masses": 0.214, "unscreened_plasma_energy_eV": 2.41, "states_at_the_fermi_level_per_eV_cm3": 4.5e+21}}, "band_at_the_fermi_surface": {"slope_over_the_undoped_band's": 0.94, "at_each_pair_of_k_points": [0.95, 0.94], "with_only_the_seven_nearest_put_down_to_the_array": 0.92, "with_the_array's_own_slowing": 0.79, "weight_kept_percent": 76, "on_the_dopant_percent": 5.1, "mostly_in_its_shell": "s", "on_the_replaced_atom_when_undoped_percent": 3.3}, "scattering_potential_for_electrons_eV_ang3": 92.0, "notes": ["The dopant's effect on the Fermi level's depth is uncertain. Against the uniform background it's +0.06 eV by the sampled k-points, but +0.02 eV by the two cells' own k-meshes, of a depth of 1.17 eV."]}, "LAK, a meta-GGA made for gaps and bonding": {"k_mesh": "6×6×6, shifted off Γ", "spin": "It was run without spin.", "outcome": "Each dopant gives 1 free electron to the host's conduction band, or 9.0×10²⁰ cm⁻³.", "gap_change_eV": -0.163, "conduction_edge": {"shift_eV": -0.29, "weight_kept_percent": 92, "on_the_dopant_percent": 2.8}, "valence_edge": {"shift_eV": -0.127, "weight_kept_percent": 94, "on_the_dopant_percent": 1.9}, "free_electrons": {"with_the_dopant": {"fermi_level_above_the_conduction_edge_eV": 1.064, "fermi_level_above_the_valence_edge_eV": 1.248, "absorption_edge's_rise_eV": 0.966, "optical_mass_in_electron_masses": 0.223, "unscreened_plasma_energy_eV": 2.36}, "undoped_in_a_uniform_background": {"gap_change_eV": -0.01, "fermi_level_above_the_conduction_edge_eV": 0.996, "absorption_edge's_rise_eV": 1.053, "optical_mass_in_electron_masses": 0.208, "unscreened_plasma_energy_eV": 2.45}, "undoped_with_rigid_bands": {"fermi_level_above_the_conduction_edge_eV": 0.999, "absorption_edge's_rise_eV": 1.065, "optical_mass_in_electron_masses": 0.208, "unscreened_plasma_energy_eV": 2.44, "states_at_the_fermi_level_per_eV_cm3": 4.1e+21}}, "band_at_the_fermi_surface": {"slope_over_the_undoped_band's": 0.94, "at_each_pair_of_k_points": [0.94, 0.94], "with_only_the_seven_nearest_put_down_to_the_array": 0.9, "with_the_array's_own_slowing": 0.79, "weight_kept_percent": 74, "on_the_dopant_percent": 4.9, "mostly_in_its_shell": "s", "on_the_replaced_atom_when_undoped_percent": 3.1}, "scattering_potential_for_electrons_eV_ang3": 94.0, "notes": ["The dopant's effect on the Fermi level's depth is uncertain. Against the uniform background it's +0.07 eV by the sampled k-points, but +0.02 eV by the two cells' own k-meshes, of a depth of 1.06 eV."]}}, "run_times": ["PBEsol relaxation of a doped cell in VASP, 6 runs (64 atoms): 280 to 514 s each on 8 vCPUs (AMD EPYC, Intel Xeon).", "r²SCAN relaxation of a doped cell in VASP, 2 runs (64 atoms): 425 to 3,821 s each on 32 vCPUs (AMD EPYC).", "r²SCAN relaxation of a doped cell in VASP (32 atoms): 435 s on 8 vCPUs (AMD EPYC).", "r²SCAN bands of the doped cell in VASP (32 atoms): 661 s on 16 vCPUs (AMD EPYC).", "r²SCAN stress of the doped cell in VASP (32 atoms): 867 s on 16 vCPUs (Intel Xeon).", "r²SCAN stress of the undoped cell in VASP (32 atoms): 1,117 s on 16 vCPUs (AMD EPYC).", "r²SCAN bands of the undoped cell in VASP (32 atoms): 851 s on 16 vCPUs (AMD EPYC).", "r²SCAN bands of the undoped cell with carriers in a uniform background in VASP (32 atoms): 669 s on 16 vCPUs (AMD EPYC).", "TASK bands of the doped cell in VASP (32 atoms): 762 s on 16 vCPUs (AMD EPYC).", "TASK bands of the undoped cell in VASP (32 atoms): 897 s on 16 vCPUs (AMD EPYC).", "TASK bands of the undoped cell with carriers in a uniform background in VASP (32 atoms): 763 s on 16 vCPUs (Intel Xeon).", "LAK bands of the doped cell in VASP (32 atoms): 719 s on 16 vCPUs (AMD EPYC).", "LAK bands of the undoped cell in VASP (32 atoms): 1,055 s on 16 vCPUs (AMD EPYC).", "LAK bands of the undoped cell with carriers in a uniform background in VASP (32 atoms): 634 s on 16 vCPUs (AMD EPYC).", "HSE06 bands of the doped cell in VASP (32 atoms): 1,082 s on 32 vCPUs (Intel Xeon).", "HSE06 bands of the undoped cell in VASP (32 atoms): 1,441 s on 32 vCPUs (Intel Xeon).", "HSE06 bands of the undoped cell with carriers in a uniform background in VASP (32 atoms): 1,662 s on 32 vCPUs (AMD EPYC)."]}